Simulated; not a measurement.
{"formula": "RhIr2Al8", "space_group": "Immm", "property": "relaxed structure and formation energy", "method": {"name": "r²SCAN", "program": "dft", "known_error": "On alloys and other crystals with few anions or none in our tests, it missed measured formation enthalpies by 0.05 eV per atom and volumes by 1.5% on average. Its competing phases and elements may have used any of our builds. Put on one zero, their energies agreed within 0.13 meV per atom in nine of ten, but about one magnetic run in fifty ended in another state."}, "notes": ["The values with spin–orbit coupling rest on a further run, with no atom moved. All the others leave it out.", "The hull is built from a list of measured and predicted phases of these elements, in the same method. Most of those were relaxed by a learned potential and then loosely by DFT, which in a few left the potential's cell as it was.", "In our tests the cohesive energies of 22 transition metals missed by 0.4 eV per atom on average, and a compound carries its elements' errors in proportion.", "The states at the Fermi level are averaged over about 0.1 eV.", "A label such as Al1 counts that element's sites, in the structure's order.", "The formation energy is relative to fcc Rh, fcc Ir and fcc Al.", "Our list of phases has no other structure of this formula, so none was compared."], "values": {"formation_energy_eV_per_atom": -0.695, "energy_above_hull_meV_per_atom": 88, "cohesive_energy_eV_per_atom": 5.1, "band_gap_eV": 0.0, "states_at_fermi_level_per_eV_per_atom": 0.22, "unenhanced_sommerfeld_coefficient_mJ_per_K2_per_mol_of_atoms": 0.51, "density_g_per_cm3": 7.13, "volume_Å3_per_atom": 14.89, "magnetic_order": "none", "formation_energy_with_spin_orbit_eV_per_atom": -0.689, "band_gap_with_spin_orbit_eV": 0.0, "states_at_fermi_level_with_spin_orbit_per_eV_per_atom": 0.21, "dimensions_of_bonding": 3, "is_polar": false, "nearest_neighbours_Å": {"Ir–Al": 2.58, "Rh–Al": 2.61}, "neighbours": {"Rh": "12 Al (4 at 2.61, 4 at 2.71 and 4 at 2.98 Å) [cuboctahedron]", "Ir": "10 Al (6 at 2.58, 2 at 2.61 and 2 at 2.72 Å)", "Al1": "2 Ir at 2.58 Å, 7 Al (4 at 2.72, 1 at 2.75 and 2 at 2.80 Å) and 2 Rh at 2.98 Å", "Al2": "2 Rh at 2.61 Å, 2 Ir at 2.72 Å and 8 Al (2 at 2.72, 2 at 2.80 and 4 at 2.81 Å) [cuboctahedron]", "Al3": "3 Ir (2 at 2.58 and 1 at 2.61 Å), 1 Rh at 2.71 Å and 8 Al (7 at 2.72 to 2.87 and 1 at 3.23 Å)"}, "shortest_distances_of_other_pairs_Å": {"Rh–Ir": 3.55, "Rh–Rh": 3.97, "Ir–Ir": 3.97}, "lowest_mixture_of_other_formulas": [{"formula": "Ir8Al21", "space_group": "I4_1/a", "share_of_atoms": 0.439, "formation_energy_eV_per_atom": -0.795, "structure_is_by_analogy": true}, {"formula": "Rh2Al5", "space_group": "P6_3/mmc", "share_of_atoms": 0.318, "formation_energy_eV_per_atom": -0.797, "structure_is_from": "the Materials Project"}, {"formula": "IrAl3", "space_group": "P6_3/mmc", "share_of_atoms": 0.242, "formation_energy_eV_per_atom": -0.742, "structure_is_from": "the Materials Project"}], "energy_above_that_mixture_meV_per_atom": 88}, "structure": {"cell": {"a": 3.968, "b": 7.195, "c": 11.472}, "sites": [["Rh", "2a", 0, 0, 0], ["Ir", "4i", 0, 0, 0.3095], ["Al", "4h", 0, 0.1909, 0.5], ["Al", "4j", 0.5, 0, 0.1479], ["Al", "8l", 0, 0.2752, 0.1611]], "relaxed_in": "r²SCAN", "before_relaxation": {"source": "a calculated one from the Alexandria database", "space_group": "Immm", "cell": {"a": 4.003, "b": 7.319, "c": 11.426}, "sites": [["Rh", "2a", 0, 0, 0], ["Ir", "4i", 0, 0, 0.308], ["Al", "4h", 0, 0.1883, 0.5], ["Al", "4j", 0.5, 0, 0.147], ["Al", "8l", 0, 0.2762, 0.1604]]}}, "notes_on_the_results": {"notes": ["DFT reaches this structure both by itself and after a learned potential has taken the relaxation's first steps. No distortion of lower symmetry was looked for, except any that an order of spins or orbitals brings, so the crystal may be unstable against one.", "No moments survive from a start with parallel spins."]}, "run_times": {"relaxation_and_ground_state": ["The learned potential PET-MAD, first guess at the structure, which DFT may not use (11 atoms): 16 s on 4 vCPUs (AMD EPYC).", "r²SCAN single point, 5 runs (11 atoms): from 7 s (189 k-points, light settings) to 15 s (540 k-points) on 4 vCPUs (AMD EPYC), summing to 59 s.", "r²SCAN relaxation, 3 runs (11 atoms, 288 k-points): from 7 s (2 steps) to 27 s (spin-polarised, 10 steps) on 16 vCPUs (AMD EPYC), summing to 53 s.", "r²SCAN relaxation (11 atoms, 96 k-points, 5 steps): 13 s on 4 vCPUs (AMD EPYC).", "r²SCAN single point with band energies (11 atoms, 300 k-points, bands at 233 k-points): 9 s on 16 vCPUs (AMD EPYC).", "r²SCAN single point with density of states (11 atoms, 135 k-points, 1,080-point k-mesh for the density of states): 8 s on 16 vCPUs (AMD EPYC).", "r²SCAN+SOC single point with density of states (11 atoms, 135 k-points, 1,080-point k-mesh for the density of states): 18 s on 16 vCPUs (AMD EPYC).", "Together these used 29 vCPU-minutes."]}}